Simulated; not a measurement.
{"formula": "Ta2N", "space_group": "P-31m", "property": "dilute substitutional solute", "of": {"solute": "Cu"}, "method": {"name": "r²SCAN supercell, relaxed in a fixed cell and corrected for its strain", "program": "dft", "known_error": "In pure non-magnetic metals, plain r²SCAN missed 22 measured heats of solution by 0.13 eV on average and up to 0.5, 32 changes of volume by 0.6 Å³ and up to 3.8, with transition metals' the worst, and 18 bindings with a vacancy by 0.07 eV and up to 0.2, and all three heats at saturation were 0.3 to 0.7 eV too high; no compound was checked."}, "notes": ["One atom of Cu took the place of one of Ta or N in a supercell of 72 atoms that repeats every 9.9 Å, and the atoms were relaxed in the fixed cell. Each of three unlike sites was calculated.", "No site between the atoms was calculated. Each relaxation kept its starting symmetry, so a lower form with less would have been missed. Zero-point motion and the entropy of vibrations are left out.", "An element's sites are numbered in the order in which the structure lists them.", "The values leave out spin–orbit coupling."], "values": {"replaces": "Ta", "heat_of_solution_from_its_element_eV": 2.14, "chemical_potential_of_the_replaced_atom_for_that_heat_from_its_element_eV": -0.39, "heat_of_solution_at_saturation_eV": 2.14, "change_of_volume_Å3_per_solute_atom": -1.5}, "structure": {"cell": {"a": 5.292, "c": 4.928}, "sites": [["Ta", "6k", 0.3333, 0, 0.2466], ["N", "1a", 0, 0, 0], ["N", "2d", "1/3", "2/3", 0.5]], "relaxed_in": "r²SCAN", "starting_structure": "a calculated one from the Materials Project"}, "ground_state": {"method": "r²SCAN", "program": "dft", "energy_above_hull_meV_per_atom": 0, "magnetic_order": "none"}, "notes_on_the_results": {"notes": ["Its heat of solution on Ta is 2.14 eV, counted from fcc Cu (space group Fm-3m). That is for the growth of the host that favours the solute most, with a chemical potential, counted from the element at 0 K, of −0.39 eV for Ta, in equilibrium with solid TaN from the Materials Project. It would be 3.24 eV on N2 and 3.92 eV on N1, in the growth that favours each. None of the compounds of Cu that were calculated would form first in that growth, so the heat at saturation is the same. The higher that is, the less dissolves.", "Relaxing moves the nearest atoms: 3 N by 0.08 Å outwards on average. By the cell's stress and the host's bulk modulus, each atom of Cu would shrink the crystal by 1.5 Å³, or 11% of a mean atom's volume. The Cu has next to no moment."]}, "run_times": {"this_property": ["Choice of a supercell: 2 s on 16 vCPUs (Intel Xeon).", "r²SCAN single point, 3 runs (9 atoms, 1,200 k-points): 18 to 19 s each on 4 vCPUs (AMD EPYC), summing to 55 s.", "r²SCAN single point, 6 runs (72 atoms): from 45 s (3×3×3 k-mesh, spin-polarised) to 3.5 min (150 k-points) on 16 vCPUs, summing to 9.9 min.", "r²SCAN relaxation in a fixed cell, 6 runs (72 atoms, 3×3×3 k-mesh): from 31 s (4 steps) to 1.9 min (6 steps) on 16 vCPUs, summing to 7.5 min.", "Together these used 4.7 vCPU-hours.", "Its runs, timed or not, include those on the perfect crystal, but not any shared ones behind its elements' energies and its competing phases."]}}